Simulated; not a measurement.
{"series": "Short-range repulsion between Te and another atom", "what_changes": "the other atom's element", "about": "These values are gathered from the members' own records, and the series may have further members that aren't given here. A pair of members is compared in the methods that have both. The methods disagree on it if two put it in opposite orders, each by more than any stated margin, and it's otherwise too close to tell if one is within that margin. Signs are counted likewise. A percentage is null where the mean size is within the margin. Agreement between methods doesn't show that they're right.", "quantities": [{"quantity": "the closest approach at 10 eV, in Å", "methods_and_checks": [{"for": ["H", "He", "Li", "Be", "B", "C", "N", "O", "F", "Ne", "Na", "Mg", "Al", "Si", "P", "S", "Cl", "Ar", "K", "Ca", "Sc", "Ti", "V", "Cr", "Mn", "Fe", "Co", "Ni", "Zn", "Ga", "As", "Se", "Br", "Kr", "Rb", "Sr", "Y", "Zr", "Nb", "Mo", "Ru", "Rh", "Pd", "Ag", "Cd", "In", "Sn", "Sb", "Te", "I", "Xe", "Cs", "Ba", "La", "Lu", "Hf", "Ta", "W", "Re", "Os", "Ir", "Pt", "Au", "Hg", "Tl", "Pb", "Bi"], "about": "All-electron calculations in PySCF, spin-unrestricted, with scalar relativity (spin-free X2C), Gaussian nuclei, density fitting and no spin–orbit coupling. The basis is Dyall's uncontracted all-electron triple-zeta one, to which we added even-tempered diffuse functions, and d and f functions in its gaps. It has no counterpoise correction. Of the functionals, r²SCAN is the main one, and only ωB97M-V has a term for dispersion. At each distance r²SCAN searched the spins and the numbers of filled σ, π, δ and φ orbitals, in the like double-zeta basis, with real orbitals and the symmetry C2v. It moved one electron at a time, tried the neighbouring distances' configurations and orbitals, and tried opposite spins on the two atoms. The other methods ranked up to twelve of its configurations within 2 eV of its lowest, in that basis. Its own lowest few and each of theirs were then run in the triple-zeta basis, where each method gives its lowest. They all start from r²SCAN's orbitals, so they can miss a state that it puts higher or lacks, as where Hartree–Fock would part the two spins further, or slide into another of the same symmetry. No solution's stability was tested, so one may be a saddle point, and too high. For each free atom, up to eight within 2 eV were run in every method. A d-block atom was also run from every high-spin filling of its s and d orbitals, and of their hybrids. Under about 100 eV, Hartree–Fock then made a like search of its own for the pair, and gives the lower of its two results. MP2 and CCSD(T) weren't run on that search's states. The turning point of a head-on collision with that energy in the centre-of-mass frame, by interpolating each method's energies. MP2 and CCSD(T) freeze the inner shells of heavy pairs. Hartree–Fock has no correlation, so it's also tallied apart. Pairs of noble gases missed our check against 26 curves of 14 pairs, which were fitted to the scattering of fast beams between 1954 and 1974, and mostly come from one review (Leonas, Sov. Phys. Usp. 15, 266 (1973)). At the middles of those curves, from 0.4 to 78 eV, r²SCAN's closest approach is off by a mean 5.4% (the mark was 5%, the signed mean is +3.7% and the worst 13%), CCSD(T)'s by 5.4% and the ZBL formula's by 9.7%. In its changes between pairs, of a mean 0.61 Å, r²SCAN is off by 21% (the mark was a third), with the right sign in 219 of the 222 over 0.1 Å. Other pairs are unchecked."}, {"for": ["Tc"], "about": "All-electron calculations in PySCF, spin-unrestricted, with scalar relativity (spin-free X2C), Gaussian nuclei, density fitting and no spin–orbit coupling. The basis is Dyall's uncontracted all-electron triple-zeta one, to which we added even-tempered diffuse functions, and d and f functions in its gaps. It has no counterpoise correction. Of the functionals, r²SCAN is the main one, and only ωB97M-V has a term for dispersion. At each distance r²SCAN searched the spins and the numbers of filled σ, π, δ and φ orbitals, in the like double-zeta basis, with real orbitals and the symmetry C2v. It moved one electron at a time, tried the neighbouring distances' configurations and orbitals, and tried opposite spins on the two atoms. The other methods ranked up to twelve of its configurations within 2 eV of its lowest, in that basis. Its own lowest few and each of theirs were then run in the triple-zeta basis, where each method gives its lowest. They all start from r²SCAN's orbitals, so they can miss a state that it puts higher or lacks, as where Hartree–Fock would part the two spins further, or slide into another of the same symmetry. No solution's stability was tested, so one may be a saddle point, and too high. For each free atom, up to eight within 2 eV were run in every method. A d-block atom was also run from every high-spin filling of its s and d orbitals, and of their hybrids. Under about 100 eV, Hartree–Fock then made a like search of its own for the pair, and gives the lower of its two results. MP2 and CCSD(T) weren't run on that search's states. Since r²SCAN doesn't keep Tc's d⁵s², every method, with MP2 and CCSD(T), was also run under about 15 eV from the free atoms' Hartree–Fock orbitals, with Tc in that state and any spins opposed, and gives its lowest result. The turning point of a head-on collision with that energy in the centre-of-mass frame, by interpolating each method's energies. MP2 and CCSD(T) freeze the inner shells of heavy pairs. Hartree–Fock has no correlation, so it's also tallied apart. Pairs of noble gases missed our check against 26 curves of 14 pairs, which were fitted to the scattering of fast beams between 1954 and 1974, and mostly come from one review (Leonas, Sov. Phys. Usp. 15, 266 (1973)). At the middles of those curves, from 0.4 to 78 eV, r²SCAN's closest approach is off by a mean 5.4% (the mark was 5%, the signed mean is +3.7% and the worst 13%), CCSD(T)'s by 5.4% and the ZBL formula's by 9.7%. In its changes between pairs, of a mean 0.61 Å, r²SCAN is off by 21% (the mark was a third), with the right sign in 219 of the 222 over 0.1 Å. Other pairs are unchecked."}], "members": [{"member": "H", "r²SCAN": 0.977, "LDA": 0.967, "PBE0": 0.978, "ωB97M-V": 0.976, "Hartree–Fock": 0.997, "MP2": 0.975, "CCSD(T)": 0.975}, {"member": "He", "r²SCAN": 1.182, "LDA": 1.157, "PBE0": 1.178, "ωB97M-V": 1.178, "Hartree–Fock": 1.203, "MP2": 1.176, "CCSD(T)": 1.177}, {"member": "Li", "r²SCAN": 1.331, "LDA": 1.306, "PBE0": 1.331, "ωB97M-V": 1.329, "Hartree–Fock": 1.37, "MP2": 1.332, "CCSD(T)": 1.332}, {"member": "Be", "r²SCAN": 1.345, "LDA": 1.323, "PBE0": 1.346, "ωB97M-V": 1.351, "Hartree–Fock": 1.386, "MP2": 1.342, "CCSD(T)": 1.352}, {"member": "B", "r²SCAN": 1.321, "LDA": 1.3, "PBE0": 1.321, "ωB97M-V": 1.326, "Hartree–Fock": 1.357, "MP2": 1.317, "CCSD(T)": 1.326}, {"member": "C", "r²SCAN": 1.312, "LDA": 1.286, "PBE0": 1.31, "ωB97M-V": 1.31, "Hartree–Fock": 1.357, "MP2": 1.301, "CCSD(T)": 1.311}, {"member": "N", "r²SCAN": 1.324, "LDA": 1.298, "PBE0": 1.321, "ωB97M-V": 1.323, "Hartree–Fock": 1.379, "MP2": 1.318, "CCSD(T)": 1.326}, {"member": "O", "r²SCAN": 1.297, "LDA": 1.277, "PBE0": 1.297, "ωB97M-V": 1.3, "Hartree–Fock": 1.333, "MP2": 1.295, "CCSD(T)": 1.3}, {"member": "F", "r²SCAN": 1.323, "LDA": 1.304, "PBE0": 1.323, "ωB97M-V": 1.325, "Hartree–Fock": 1.347, "MP2": 1.322, "CCSD(T)": 1.325}, {"member": "Ne", "r²SCAN": 1.497, "LDA": 1.471, "PBE0": 1.496, "ωB97M-V": 1.496, "Hartree–Fock": 1.52, "MP2": 1.498, "CCSD(T)": 1.497}, {"member": "Na", "r²SCAN": 1.576, "LDA": 1.55, "PBE0": 1.578, "ωB97M-V": 1.577, "Hartree–Fock": 1.619, "MP2": 1.577, "CCSD(T)": 1.579}, {"member": "Mg", "r²SCAN": 1.596, "LDA": 1.571, "PBE0": 1.599, "ωB97M-V": 1.604, "Hartree–Fock": 1.643, "MP2": 1.591, "CCSD(T)": 1.601}, {"member": "Al", "r²SCAN": 1.58, "LDA": 1.558, "PBE0": 1.582, "ωB97M-V": 1.585, "Hartree–Fock": 1.618, "MP2": 1.576, "CCSD(T)": 1.585}, {"member": "Si", "r²SCAN": 1.563, "LDA": 1.537, "PBE0": 1.561, "ωB97M-V": 1.559, "Hartree–Fock": 1.602, "MP2": 1.554, "CCSD(T)": 1.562}, {"member": "P", "r²SCAN": 1.584, "LDA": 1.557, "PBE0": 1.582, "ωB97M-V": 1.582, "Hartree–Fock": 1.631, "MP2": 1.584, "CCSD(T)": 1.59}, {"member": "S", "r²SCAN": 1.575, "LDA": 1.553, "PBE0": 1.575, "ωB97M-V": 1.578, "Hartree–Fock": 1.614, "MP2": 1.576, "CCSD(T)": 1.583}, {"member": "Cl", "r²SCAN": 1.61, "LDA": 1.586, "PBE0": 1.608, "ωB97M-V": 1.612, "Hartree–Fock": 1.645, "MP2": 1.609, "CCSD(T)": 1.615}, {"member": "Ar", "r²SCAN": 1.735, "LDA": 1.701, "PBE0": 1.732, "ωB97M-V": 1.737, "Hartree–Fock": 1.782, "MP2": 1.735, "CCSD(T)": 1.741}, {"member": "K", "r²SCAN": 1.773, "LDA": 1.737, "PBE0": 1.773, "ωB97M-V": 1.78, "Hartree–Fock": 1.844, "MP2": 1.78, "CCSD(T)": 1.788}, {"member": "Ca", "r²SCAN": 1.744, "LDA": 1.712, "PBE0": 1.75, "ωB97M-V": 1.762, "Hartree–Fock": 1.828, "MP2": 1.757, "CCSD(T)": 1.769}, {"member": "Sc", "r²SCAN": 1.69, "LDA": 1.655, "PBE0": 1.692, "ωB97M-V": 1.702, "Hartree–Fock": 1.767, "MP2": 1.694, "CCSD(T)": 1.704}, {"member": "Ti", "r²SCAN": 1.66, "LDA": 1.624, "PBE0": 1.661, "ωB97M-V": 1.673, "Hartree–Fock": 1.744, "MP2": 1.658, "CCSD(T)": 1.669}, {"member": "V", "r²SCAN": 1.641, "LDA": 1.605, "PBE0": 1.644, "ωB97M-V": 1.649, "Hartree–Fock": 1.73, "MP2": 1.633, "CCSD(T)": 1.645}, {"member": "Cr", "r²SCAN": 1.647, "LDA": 1.609, "PBE0": 1.652, "ωB97M-V": 1.652, "Hartree–Fock": 1.723, "MP2": 1.645, "CCSD(T)": 1.648}, {"member": "Mn", "r²SCAN": 1.623, "LDA": 1.59, "PBE0": 1.634, "ωB97M-V": 1.646, "Hartree–Fock": 1.718, "MP2": 1.64, "CCSD(T)": 1.644}, {"member": "Fe", "r²SCAN": 1.59, "LDA": 1.554, "PBE0": 1.596, "ωB97M-V": 1.604, "Hartree–Fock": 1.678, "MP2": 1.597, "CCSD(T)": 1.602}, {"member": "Co", "r²SCAN": 1.561, "LDA": 1.529, "PBE0": 1.571, "ωB97M-V": 1.579, "Hartree–Fock": 1.666, "MP2": 1.561, "CCSD(T)": 1.577}, {"member": "Ni", "r²SCAN": 1.54, "LDA": 1.51, "PBE0": 1.549, "ωB97M-V": 1.556, "Hartree–Fock": 1.653, "MP2": 1.529, "CCSD(T)": 1.551}, {"member": "Zn", "r²SCAN": 1.601, "LDA": 1.579, "PBE0": 1.607, "ωB97M-V": 1.612, "Hartree–Fock": 1.649, "MP2": 1.594, "CCSD(T)": 1.606}, {"member": "Ga", "r²SCAN": 1.609, "LDA": 1.587, "PBE0": 1.613, "ωB97M-V": 1.617, "Hartree–Fock": 1.651, "MP2": 1.604, "CCSD(T)": 1.614}, {"member": "As", "r²SCAN": 1.656, "LDA": 1.628, "PBE0": 1.656, "ωB97M-V": 1.658, "Hartree–Fock": 1.708, "MP2": 1.653, "CCSD(T)": 1.66}, {"member": "Se", "r²SCAN": 1.666, "LDA": 1.643, "PBE0": 1.666, "ωB97M-V": 1.671, "Hartree–Fock": 1.708, "MP2": 1.663, "CCSD(T)": 1.672}, {"member": "Br", "r²SCAN": 1.714, "LDA": 1.689, "PBE0": 1.713, "ωB97M-V": 1.717, "Hartree–Fock": 1.753, "MP2": 1.71, "CCSD(T)": 1.719}, {"member": "Kr", "r²SCAN": 1.838, "LDA": 1.803, "PBE0": 1.834, "ωB97M-V": 1.838, "Hartree–Fock": 1.885, "MP2": 1.837, "CCSD(T)": 1.845}, {"member": "Rb", "r²SCAN": 1.874, "LDA": 1.839, "PBE0": 1.872, "ωB97M-V": 1.88, "Hartree–Fock": 1.944, "MP2": 1.879, "CCSD(T)": 1.889}, {"member": "Sr", "r²SCAN": 1.859, "LDA": 1.83, "PBE0": 1.862, "ωB97M-V": 1.874, "Hartree–Fock": 1.932, "MP2": 1.871, "CCSD(T)": 1.881}, {"member": "Y", "r²SCAN": 1.809, "LDA": 1.775, "PBE0": 1.806, "ωB97M-V": 1.816, "Hartree–Fock": 1.869, "MP2": 1.806, "CCSD(T)": 1.819}, {"member": "Zr", "r²SCAN": 1.772, "LDA": 1.736, "PBE0": 1.769, "ωB97M-V": 1.775, "Hartree–Fock": 1.835, "MP2": 1.76, "CCSD(T)": 1.774}, {"member": "Nb", "r²SCAN": 1.748, "LDA": 1.714, "PBE0": 1.747, "ωB97M-V": 1.752, "Hartree–Fock": 1.819, "MP2": 1.732, "CCSD(T)": 1.746}, {"member": "Mo", "r²SCAN": 1.756, "LDA": 1.709, "PBE0": 1.752, "ωB97M-V": 1.749, "Hartree–Fock": 1.835, "MP2": 1.734, "CCSD(T)": 1.746}, {"member": "Tc", "r²SCAN": 1.722, "LDA": 1.68, "PBE0": 1.722, "ωB97M-V": 1.727, "Hartree–Fock": 1.8, "MP2": 1.71, "CCSD(T)": 1.727}, {"member": "Ru", "r²SCAN": 1.695, "LDA": 1.651, "PBE0": 1.698, "ωB97M-V": 1.699, "Hartree–Fock": 1.775, "MP2": 1.663, "CCSD(T)": 1.69}, {"member": "Rh", "r²SCAN": 1.675, "LDA": 1.639, "PBE0": 1.679, "ωB97M-V": 1.682, "Hartree–Fock": 1.753, "MP2": 1.65, "CCSD(T)": 1.674}, {"member": "Pd", "r²SCAN": 1.674, "LDA": 1.653, "PBE0": 1.682, "ωB97M-V": 1.693, "Hartree–Fock": 1.729, "MP2": 1.668, "CCSD(T)": 1.68}, {"member": "Ag", "r²SCAN": 1.713, "LDA": 1.688, "PBE0": 1.718, "ωB97M-V": 1.721, "Hartree–Fock": 1.766, "MP2": 1.703, "CCSD(T)": 1.715}, {"member": "Cd", "r²SCAN": 1.753, "LDA": 1.726, "PBE0": 1.756, "ωB97M-V": 1.76, "Hartree–Fock": 1.801, "MP2": 1.741, "CCSD(T)": 1.756}, {"member": "In", "r²SCAN": 1.753, "LDA": 1.727, "PBE0": 1.755, "ωB97M-V": 1.758, "Hartree–Fock": 1.796, "MP2": 1.745, "CCSD(T)": 1.757}, {"member": "Sn", "r²SCAN": 1.755, "LDA": 1.725, "PBE0": 1.754, "ωB97M-V": 1.755, "Hartree–Fock": 1.8, "MP2": 1.744, "CCSD(T)": 1.755}, {"member": "Sb", "r²SCAN": 1.8, "LDA": 1.766, "PBE0": 1.797, "ωB97M-V": 1.799, "Hartree–Fock": 1.851, "MP2": 1.794, "CCSD(T)": 1.803}, {"member": "Te", "r²SCAN": 1.812, "LDA": 1.784, "PBE0": 1.81, "ωB97M-V": 1.816, "Hartree–Fock": 1.855, "MP2": 1.806, "CCSD(T)": 1.817}, {"member": "I", "r²SCAN": 1.859, "LDA": 1.83, "PBE0": 1.855, "ωB97M-V": 1.861, "Hartree–Fock": 1.901, "MP2": 1.852, "CCSD(T)": 1.863}, {"member": "Xe", "r²SCAN": 1.956, "LDA": 1.921, "PBE0": 1.951, "ωB97M-V": 1.957, "Hartree–Fock": 2.008, "MP2": 1.95, "CCSD(T)": 1.962}, {"member": "Cs", "r²SCAN": 1.975, "LDA": 1.942, "PBE0": 1.974, "ωB97M-V": 1.983, "Hartree–Fock": 2.048, "MP2": 1.98, "CCSD(T)": 1.992}, {"member": "Ba", "r²SCAN": 1.946, "LDA": 1.92, "PBE0": 1.949, "ωB97M-V": 1.963, "Hartree–Fock": 2.021, "MP2": 1.96, "CCSD(T)": 1.973}, {"member": "La", "r²SCAN": 1.895, "LDA": 1.859, "PBE0": 1.892, "ωB97M-V": 1.898, "Hartree–Fock": 1.964, "MP2": 1.896, "CCSD(T)": 1.91}, {"member": "Lu", "r²SCAN": 1.785, "LDA": 1.754, "PBE0": 1.789, "ωB97M-V": 1.797, "Hartree–Fock": 1.851, "MP2": 1.77, "CCSD(T)": 1.792}, {"member": "Hf", "r²SCAN": 1.768, "LDA": 1.737, "PBE0": 1.77, "ωB97M-V": 1.776, "Hartree–Fock": 1.833, "MP2": 1.757, "CCSD(T)": 1.774}, {"member": "Ta", "r²SCAN": 1.753, "LDA": 1.723, "PBE0": 1.756, "ωB97M-V": 1.765, "Hartree–Fock": 1.818, "MP2": 1.74, "CCSD(T)": 1.759}, {"member": "W", "r²SCAN": 1.755, "LDA": 1.715, "PBE0": 1.755, "ωB97M-V": 1.753, "Hartree–Fock": 1.833, "MP2": 1.732, "CCSD(T)": 1.747}, {"member": "Re", "r²SCAN": 1.751, "LDA": 1.714, "PBE0": 1.755, "ωB97M-V": 1.764, "Hartree–Fock": 1.828, "MP2": 1.736, "CCSD(T)": 1.757}, {"member": "Os", "r²SCAN": 1.721, "LDA": 1.683, "PBE0": 1.724, "ωB97M-V": 1.733, "Hartree–Fock": 1.796, "MP2": 1.695, "CCSD(T)": 1.721}, {"member": "Ir", "r²SCAN": 1.702, "LDA": 1.668, "PBE0": 1.704, "ωB97M-V": 1.711, "Hartree–Fock": 1.773}, {"member": "Pt", "r²SCAN": 1.694, "LDA": 1.671, "PBE0": 1.699, "ωB97M-V": 1.706, "Hartree–Fock": 1.752}, {"member": "Au", "r²SCAN": 1.737, "LDA": 1.714, "PBE0": 1.742, "ωB97M-V": 1.748, "Hartree–Fock": 1.787}, {"member": "Hg", "r²SCAN": 1.803, "LDA": 1.775, "PBE0": 1.804, "ωB97M-V": 1.807, "Hartree–Fock": 1.847, "MP2": 1.792, "CCSD(T)": 1.806}, {"member": "Tl", "r²SCAN": 1.803, "LDA": 1.776, "PBE0": 1.804, "ωB97M-V": 1.808, "Hartree–Fock": 1.846, "MP2": 1.796, "CCSD(T)": 1.807}, {"member": "Pb", "r²SCAN": 1.808, "LDA": 1.777, "PBE0": 1.805, "ωB97M-V": 1.807, "Hartree–Fock": 1.853, "MP2": 1.797, "CCSD(T)": 1.807}, {"member": "Bi", "r²SCAN": 1.856, "LDA": 1.821, "PBE0": 1.852, "ωB97M-V": 1.854, "Hartree–Fock": 1.909, "MP2": 1.849, "CCSD(T)": 1.862}], "agreement": {"margin": 0.005, "all methods but Hartree–Fock": {"on_each_member's_sign": {"agree": 68, "disagree": 0}, "on_each_pair's_order": {"agree": 2153, "disagree": 22, "too_close_to_tell": 103}}, "all methods": {"on_each_member's_sign": {"agree": 68, "disagree": 0}, "on_each_pair's_order": {"agree": 2095, "disagree": 81, "too_close_to_tell": 102}}, "LDA against r²SCAN": {"on_each_member's_sign": {"agree": 68, "disagree": 0}, "on_each_pair's_order": {"agree": 2190, "disagree": 3, "too_close_to_tell": 85}, "mean_difference": -0.0297, "mean_absolute_difference_as_percent_of_the_mean_size": 1.8, "mean_absolute_difference_in_changes_between_members_as_percent_of_their_mean_size": 3.7}, "PBE0 against r²SCAN": {"on_each_member's_sign": {"agree": 68, "disagree": 0}, "on_each_pair's_order": {"agree": 2202, "disagree": 0, "too_close_to_tell": 76}, "mean_difference": 0.00103, "mean_absolute_difference_as_percent_of_the_mean_size": 0.2, "mean_absolute_difference_in_changes_between_members_as_percent_of_their_mean_size": 2.0}, "ωB97M-V against r²SCAN": {"on_each_member's_sign": {"agree": 68, "disagree": 0}, "on_each_pair's_order": {"agree": 2189, "disagree": 4, "too_close_to_tell": 85}, "mean_difference": 0.00578, "mean_absolute_difference_as_percent_of_the_mean_size": 0.4, "mean_absolute_difference_in_changes_between_members_as_percent_of_their_mean_size": 3.6}, "MP2 against r²SCAN": {"on_each_member's_sign": {"agree": 65, "disagree": 0}, "on_each_pair's_order": {"agree": 1989, "disagree": 15, "too_close_to_tell": 76}, "mean_difference": -0.00529, "mean_absolute_difference_as_percent_of_the_mean_size": 0.5, "mean_absolute_difference_in_changes_between_members_as_percent_of_their_mean_size": 4.9}, "CCSD(T) against r²SCAN": {"on_each_member's_sign": {"agree": 65, "disagree": 0}, "on_each_pair's_order": {"agree": 1999, "disagree": 8, "too_close_to_tell": 73}, "mean_difference": 0.00563, "mean_absolute_difference_as_percent_of_the_mean_size": 0.4, "mean_absolute_difference_in_changes_between_members_as_percent_of_their_mean_size": 3.6}, "Hartree–Fock against r²SCAN": {"on_each_member's_sign": {"agree": 68, "disagree": 0}, "on_each_pair's_order": {"agree": 2138, "disagree": 45, "too_close_to_tell": 95}, "mean_difference": 0.0576, "mean_absolute_difference_as_percent_of_the_mean_size": 3.5, "mean_absolute_difference_in_changes_between_members_as_percent_of_their_mean_size": 11.3}}}, {"quantity": "the closest approach at 100 eV, in Å", "methods_and_checks": [{"for": ["H", "He", "Li", "Be", "B", "C", "N", "O", "F", "Ne", "Na", "Mg", "Al", "Si", "P", "S", "Cl", "Ar", "K", "Ca", "Sc", "Ti", "V", "Cr", "Mn", "Fe", "Co", "Ni", "Zn", "Ga", "As", "Se", "Br", "Kr", "Rb", "Sr", "Y", "Zr", "Nb", "Mo", "Ru", "Rh", "Pd", "Ag", "Cd", "In", "Sn", "Sb", "Te", "I", "Xe", "Cs", "Ba", "La", "Lu", "Hf", "Ta", "W", "Re", "Os", "Ir", "Pt", "Au", "Hg", "Tl", "Pb", "Bi"], "about": "All-electron calculations in PySCF, spin-unrestricted, with scalar relativity (spin-free X2C), Gaussian nuclei, density fitting and no spin–orbit coupling. The basis is Dyall's uncontracted all-electron triple-zeta one, to which we added even-tempered diffuse functions, and d and f functions in its gaps. It has no counterpoise correction. Of the functionals, r²SCAN is the main one, and only ωB97M-V has a term for dispersion. At each distance r²SCAN searched the spins and the numbers of filled σ, π, δ and φ orbitals, in the like double-zeta basis, with real orbitals and the symmetry C2v. It moved one electron at a time, tried the neighbouring distances' configurations and orbitals, and tried opposite spins on the two atoms. The other methods ranked up to twelve of its configurations within 2 eV of its lowest, in that basis. Its own lowest few and each of theirs were then run in the triple-zeta basis, where each method gives its lowest. They all start from r²SCAN's orbitals, so they can miss a state that it puts higher or lacks, as where Hartree–Fock would part the two spins further, or slide into another of the same symmetry. No solution's stability was tested, so one may be a saddle point, and too high. For each free atom, up to eight within 2 eV were run in every method. A d-block atom was also run from every high-spin filling of its s and d orbitals, and of their hybrids. Under about 100 eV, Hartree–Fock then made a like search of its own for the pair, and gives the lower of its two results. MP2 and CCSD(T) weren't run on that search's states. The turning point of a head-on collision with that energy in the centre-of-mass frame, by interpolating each method's energies. MP2 and CCSD(T) freeze the inner shells of heavy pairs. Hartree–Fock has no correlation, so it's also tallied apart. Pairs of noble gases missed our check against 26 curves of 14 pairs, which were fitted to the scattering of fast beams between 1954 and 1974, and mostly come from one review (Leonas, Sov. Phys. Usp. 15, 266 (1973)). At the middles of those curves, from 0.4 to 78 eV, r²SCAN's closest approach is off by a mean 5.4% (the mark was 5%, the signed mean is +3.7% and the worst 13%), CCSD(T)'s by 5.4% and the ZBL formula's by 9.7%. In its changes between pairs, of a mean 0.61 Å, r²SCAN is off by 21% (the mark was a third), with the right sign in 219 of the 222 over 0.1 Å. Other pairs are unchecked."}, {"for": ["Tc"], "about": "All-electron calculations in PySCF, spin-unrestricted, with scalar relativity (spin-free X2C), Gaussian nuclei, density fitting and no spin–orbit coupling. The basis is Dyall's uncontracted all-electron triple-zeta one, to which we added even-tempered diffuse functions, and d and f functions in its gaps. It has no counterpoise correction. Of the functionals, r²SCAN is the main one, and only ωB97M-V has a term for dispersion. At each distance r²SCAN searched the spins and the numbers of filled σ, π, δ and φ orbitals, in the like double-zeta basis, with real orbitals and the symmetry C2v. It moved one electron at a time, tried the neighbouring distances' configurations and orbitals, and tried opposite spins on the two atoms. The other methods ranked up to twelve of its configurations within 2 eV of its lowest, in that basis. Its own lowest few and each of theirs were then run in the triple-zeta basis, where each method gives its lowest. They all start from r²SCAN's orbitals, so they can miss a state that it puts higher or lacks, as where Hartree–Fock would part the two spins further, or slide into another of the same symmetry. No solution's stability was tested, so one may be a saddle point, and too high. For each free atom, up to eight within 2 eV were run in every method. A d-block atom was also run from every high-spin filling of its s and d orbitals, and of their hybrids. Under about 100 eV, Hartree–Fock then made a like search of its own for the pair, and gives the lower of its two results. MP2 and CCSD(T) weren't run on that search's states. Since r²SCAN doesn't keep Tc's d⁵s², every method, with MP2 and CCSD(T), was also run under about 15 eV from the free atoms' Hartree–Fock orbitals, with Tc in that state and any spins opposed, and gives its lowest result. The turning point of a head-on collision with that energy in the centre-of-mass frame, by interpolating each method's energies. MP2 and CCSD(T) freeze the inner shells of heavy pairs. Hartree–Fock has no correlation, so it's also tallied apart. Pairs of noble gases missed our check against 26 curves of 14 pairs, which were fitted to the scattering of fast beams between 1954 and 1974, and mostly come from one review (Leonas, Sov. Phys. Usp. 15, 266 (1973)). At the middles of those curves, from 0.4 to 78 eV, r²SCAN's closest approach is off by a mean 5.4% (the mark was 5%, the signed mean is +3.7% and the worst 13%), CCSD(T)'s by 5.4% and the ZBL formula's by 9.7%. In its changes between pairs, of a mean 0.61 Å, r²SCAN is off by 21% (the mark was a third), with the right sign in 219 of the 222 over 0.1 Å. Other pairs are unchecked."}], "members": [{"member": "H", "r²SCAN": 0.54, "LDA": 0.538, "PBE0": 0.539, "ωB97M-V": 0.539, "Hartree–Fock": 0.542, "MP2": 0.539, "CCSD(T)": 0.539}, {"member": "He", "r²SCAN": 0.685, "LDA": 0.68, "PBE0": 0.684, "ωB97M-V": 0.685, "Hartree–Fock": 0.689, "MP2": 0.684, "CCSD(T)": 0.685}, {"member": "Li", "r²SCAN": 0.766, "LDA": 0.761, "PBE0": 0.765, "ωB97M-V": 0.766, "Hartree–Fock": 0.771, "MP2": 0.765, "CCSD(T)": 0.766}, {"member": "Be", "r²SCAN": 0.811, "LDA": 0.806, "PBE0": 0.811, "ωB97M-V": 0.811, "Hartree–Fock": 0.817, "MP2": 0.81, "CCSD(T)": 0.811}, {"member": "B", "r²SCAN": 0.851, "LDA": 0.845, "PBE0": 0.851, "ωB97M-V": 0.852, "Hartree–Fock": 0.859, "MP2": 0.85, "CCSD(T)": 0.852}, {"member": "C", "r²SCAN": 0.884, "LDA": 0.877, "PBE0": 0.883, "ωB97M-V": 0.885, "Hartree–Fock": 0.893, "MP2": 0.883, "CCSD(T)": 0.885}, {"member": "N", "r²SCAN": 0.909, "LDA": 0.902, "PBE0": 0.908, "ωB97M-V": 0.91, "Hartree–Fock": 0.919, "MP2": 0.909, "CCSD(T)": 0.911}, {"member": "O", "r²SCAN": 0.925, "LDA": 0.919, "PBE0": 0.925, "ωB97M-V": 0.926, "Hartree–Fock": 0.934, "MP2": 0.925, "CCSD(T)": 0.927}, {"member": "F", "r²SCAN": 0.944, "LDA": 0.938, "PBE0": 0.943, "ωB97M-V": 0.945, "Hartree–Fock": 0.951, "MP2": 0.944, "CCSD(T)": 0.945}, {"member": "Ne", "r²SCAN": 0.976, "LDA": 0.97, "PBE0": 0.975, "ωB97M-V": 0.976, "Hartree–Fock": 0.98, "MP2": 0.976, "CCSD(T)": 0.976}, {"member": "Na", "r²SCAN": 0.996, "LDA": 0.991, "PBE0": 0.996, "ωB97M-V": 0.997, "Hartree–Fock": 1.002, "MP2": 0.996, "CCSD(T)": 0.996}, {"member": "Mg", "r²SCAN": 1.013, "LDA": 1.008, "PBE0": 1.013, "ωB97M-V": 1.015, "Hartree–Fock": 1.02, "MP2": 1.012, "CCSD(T)": 1.014}, {"member": "Al", "r²SCAN": 1.031, "LDA": 1.026, "PBE0": 1.032, "ωB97M-V": 1.033, "Hartree–Fock": 1.038, "MP2": 1.03, "CCSD(T)": 1.032}, {"member": "Si", "r²SCAN": 1.051, "LDA": 1.044, "PBE0": 1.051, "ωB97M-V": 1.051, "Hartree–Fock": 1.059, "MP2": 1.049, "CCSD(T)": 1.051}, {"member": "P", "r²SCAN": 1.075, "LDA": 1.067, "PBE0": 1.074, "ωB97M-V": 1.075, "Hartree–Fock": 1.084, "MP2": 1.075, "CCSD(T)": 1.076}, {"member": "S", "r²SCAN": 1.092, "LDA": 1.084, "PBE0": 1.091, "ωB97M-V": 1.093, "Hartree–Fock": 1.101, "MP2": 1.092, "CCSD(T)": 1.094}, {"member": "Cl", "r²SCAN": 1.113, "LDA": 1.106, "PBE0": 1.113, "ωB97M-V": 1.114, "Hartree–Fock": 1.123, "MP2": 1.113, "CCSD(T)": 1.115}, {"member": "Ar", "r²SCAN": 1.142, "LDA": 1.134, "PBE0": 1.141, "ωB97M-V": 1.143, "Hartree–Fock": 1.152, "MP2": 1.142, "CCSD(T)": 1.144}, {"member": "K", "r²SCAN": 1.153, "LDA": 1.145, "PBE0": 1.153, "ωB97M-V": 1.155, "Hartree–Fock": 1.167, "MP2": 1.155, "CCSD(T)": 1.157}, {"member": "Ca", "r²SCAN": 1.153, "LDA": 1.145, "PBE0": 1.154, "ωB97M-V": 1.157, "Hartree–Fock": 1.169, "MP2": 1.157, "CCSD(T)": 1.159}, {"member": "Sc", "r²SCAN": 1.144, "LDA": 1.136, "PBE0": 1.145, "ωB97M-V": 1.148, "Hartree–Fock": 1.16, "MP2": 1.146, "CCSD(T)": 1.149}, {"member": "Ti", "r²SCAN": 1.137, "LDA": 1.128, "PBE0": 1.137, "ωB97M-V": 1.14, "Hartree–Fock": 1.152, "MP2": 1.137, "CCSD(T)": 1.141}, {"member": "V", "r²SCAN": 1.13, "LDA": 1.122, "PBE0": 1.131, "ωB97M-V": 1.132, "Hartree–Fock": 1.144, "MP2": 1.129, "CCSD(T)": 1.133}, {"member": "Cr", "r²SCAN": 1.126, "LDA": 1.118, "PBE0": 1.127, "ωB97M-V": 1.128, "Hartree–Fock": 1.141, "MP2": 1.123, "CCSD(T)": 1.129}, {"member": "Mn", "r²SCAN": 1.118, "LDA": 1.108, "PBE0": 1.119, "ωB97M-V": 1.121, "Hartree–Fock": 1.139, "MP2": 1.115, "CCSD(T)": 1.122}, {"member": "Fe", "r²SCAN": 1.105, "LDA": 1.096, "PBE0": 1.107, "ωB97M-V": 1.109, "Hartree–Fock": 1.127, "MP2": 1.101, "CCSD(T)": 1.109}, {"member": "Co", "r²SCAN": 1.097, "LDA": 1.089, "PBE0": 1.098, "ωB97M-V": 1.1, "Hartree–Fock": 1.116, "MP2": 1.094, "CCSD(T)": 1.1}, {"member": "Ni", "r²SCAN": 1.091, "LDA": 1.085, "PBE0": 1.092, "ωB97M-V": 1.093, "Hartree–Fock": 1.106, "MP2": 1.089, "CCSD(T)": 1.093}, {"member": "Zn", "r²SCAN": 1.105, "LDA": 1.101, "PBE0": 1.106, "ωB97M-V": 1.108, "Hartree–Fock": 1.112, "MP2": 1.104, "CCSD(T)": 1.106}, {"member": "Ga", "r²SCAN": 1.119, "LDA": 1.114, "PBE0": 1.12, "ωB97M-V": 1.121, "Hartree–Fock": 1.126, "MP2": 1.118, "CCSD(T)": 1.12}, {"member": "As", "r²SCAN": 1.155, "LDA": 1.148, "PBE0": 1.155, "ωB97M-V": 1.156, "Hartree–Fock": 1.164, "MP2": 1.154, "CCSD(T)": 1.155}, {"member": "Se", "r²SCAN": 1.172, "LDA": 1.165, "PBE0": 1.172, "ωB97M-V": 1.173, "Hartree–Fock": 1.18, "MP2": 1.17, "CCSD(T)": 1.172}, {"member": "Br", "r²SCAN": 1.194, "LDA": 1.187, "PBE0": 1.194, "ωB97M-V": 1.195, "Hartree–Fock": 1.203, "MP2": 1.192, "CCSD(T)": 1.195}, {"member": "Kr", "r²SCAN": 1.223, "LDA": 1.215, "PBE0": 1.222, "ωB97M-V": 1.224, "Hartree–Fock": 1.233, "MP2": 1.223, "CCSD(T)": 1.225}, {"member": "Rb", "r²SCAN": 1.239, "LDA": 1.23, "PBE0": 1.238, "ωB97M-V": 1.24, "Hartree–Fock": 1.25, "MP2": 1.239, "CCSD(T)": 1.241}, {"member": "Sr", "r²SCAN": 1.245, "LDA": 1.237, "PBE0": 1.245, "ωB97M-V": 1.248, "Hartree–Fock": 1.258, "MP2": 1.247, "CCSD(T)": 1.25}, {"member": "Y", "r²SCAN": 1.241, "LDA": 1.233, "PBE0": 1.241, "ωB97M-V": 1.244, "Hartree–Fock": 1.254, "MP2": 1.242, "CCSD(T)": 1.245}, {"member": "Zr", "r²SCAN": 1.239, "LDA": 1.229, "PBE0": 1.238, "ωB97M-V": 1.24, "Hartree–Fock": 1.252, "MP2": 1.237, "CCSD(T)": 1.242}, {"member": "Nb", "r²SCAN": 1.236, "LDA": 1.225, "PBE0": 1.235, "ωB97M-V": 1.236, "Hartree–Fock": 1.251, "MP2": 1.233, "CCSD(T)": 1.236}, {"member": "Mo", "r²SCAN": 1.236, "LDA": 1.224, "PBE0": 1.235, "ωB97M-V": 1.235, "Hartree–Fock": 1.253, "MP2": 1.231, "CCSD(T)": 1.235}, {"member": "Tc", "r²SCAN": 1.229, "LDA": 1.219, "PBE0": 1.228, "ωB97M-V": 1.23, "Hartree–Fock": 1.246, "MP2": 1.226, "CCSD(T)": 1.231}, {"member": "Ru", "r²SCAN": 1.223, "LDA": 1.214, "PBE0": 1.223, "ωB97M-V": 1.224, "Hartree–Fock": 1.239, "MP2": 1.221, "CCSD(T)": 1.226}, {"member": "Rh", "r²SCAN": 1.22, "LDA": 1.212, "PBE0": 1.22, "ωB97M-V": 1.221, "Hartree–Fock": 1.234, "MP2": 1.218, "CCSD(T)": 1.222}, {"member": "Pd", "r²SCAN": 1.221, "LDA": 1.215, "PBE0": 1.222, "ωB97M-V": 1.224, "Hartree–Fock": 1.231, "MP2": 1.221, "CCSD(T)": 1.223}, {"member": "Ag", "r²SCAN": 1.227, "LDA": 1.221, "PBE0": 1.227, "ωB97M-V": 1.229, "Hartree–Fock": 1.236, "MP2": 1.226, "CCSD(T)": 1.228}, {"member": "Cd", "r²SCAN": 1.233, "LDA": 1.227, "PBE0": 1.233, "ωB97M-V": 1.235, "Hartree–Fock": 1.242, "MP2": 1.231, "CCSD(T)": 1.234}, {"member": "In", "r²SCAN": 1.241, "LDA": 1.234, "PBE0": 1.241, "ωB97M-V": 1.242, "Hartree–Fock": 1.25, "MP2": 1.24, "CCSD(T)": 1.242}, {"member": "Sn", "r²SCAN": 1.25, "LDA": 1.242, "PBE0": 1.249, "ωB97M-V": 1.251, "Hartree–Fock": 1.259, "MP2": 1.248, "CCSD(T)": 1.25}, {"member": "Sb", "r²SCAN": 1.265, "LDA": 1.257, "PBE0": 1.264, "ωB97M-V": 1.266, "Hartree–Fock": 1.275, "MP2": 1.264, "CCSD(T)": 1.266}, {"member": "Te", "r²SCAN": 1.278, "LDA": 1.27, "PBE0": 1.277, "ωB97M-V": 1.279, "Hartree–Fock": 1.287, "MP2": 1.276, "CCSD(T)": 1.279}, {"member": "I", "r²SCAN": 1.296, "LDA": 1.288, "PBE0": 1.295, "ωB97M-V": 1.297, "Hartree–Fock": 1.306, "MP2": 1.294, "CCSD(T)": 1.297}, {"member": "Xe", "r²SCAN": 1.32, "LDA": 1.311, "PBE0": 1.318, "ωB97M-V": 1.32, "Hartree–Fock": 1.33, "MP2": 1.317, "CCSD(T)": 1.32}, {"member": "Cs", "r²SCAN": 1.33, "LDA": 1.321, "PBE0": 1.329, "ωB97M-V": 1.331, "Hartree–Fock": 1.343, "MP2": 1.33, "CCSD(T)": 1.333}, {"member": "Ba", "r²SCAN": 1.33, "LDA": 1.322, "PBE0": 1.33, "ωB97M-V": 1.333, "Hartree–Fock": 1.347, "MP2": 1.335, "CCSD(T)": 1.338}, {"member": "La", "r²SCAN": 1.32, "LDA": 1.31, "PBE0": 1.32, "ωB97M-V": 1.322, "Hartree–Fock": 1.34, "MP2": 1.326, "CCSD(T)": 1.33}, {"member": "Lu", "r²SCAN": 1.25, "LDA": 1.243, "PBE0": 1.251, "ωB97M-V": 1.253, "Hartree–Fock": 1.263, "MP2": 1.247, "CCSD(T)": 1.252}, {"member": "Hf", "r²SCAN": 1.254, "LDA": 1.246, "PBE0": 1.255, "ωB97M-V": 1.257, "Hartree–Fock": 1.268, "MP2": 1.252, "CCSD(T)": 1.257}, {"member": "Ta", "r²SCAN": 1.257, "LDA": 1.248, "PBE0": 1.257, "ωB97M-V": 1.26, "Hartree–Fock": 1.272, "MP2": 1.254, "CCSD(T)": 1.259}, {"member": "W", "r²SCAN": 1.26, "LDA": 1.25, "PBE0": 1.26, "ωB97M-V": 1.261, "Hartree–Fock": 1.279, "MP2": 1.255, "CCSD(T)": 1.26}, {"member": "Re", "r²SCAN": 1.263, "LDA": 1.254, "PBE0": 1.263, "ωB97M-V": 1.266, "Hartree–Fock": 1.282, "MP2": 1.259, "CCSD(T)": 1.265}, {"member": "Os", "r²SCAN": 1.261, "LDA": 1.253, "PBE0": 1.262, "ωB97M-V": 1.264, "Hartree–Fock": 1.277, "MP2": 1.258, "CCSD(T)": 1.263}, {"member": "Ir", "r²SCAN": 1.262, "LDA": 1.254, "PBE0": 1.262, "ωB97M-V": 1.264, "Hartree–Fock": 1.275}, {"member": "Pt", "r²SCAN": 1.265, "LDA": 1.258, "PBE0": 1.266, "ωB97M-V": 1.268, "Hartree–Fock": 1.277}, {"member": "Au", "r²SCAN": 1.274, "LDA": 1.267, "PBE0": 1.274, "ωB97M-V": 1.276, "Hartree–Fock": 1.284}, {"member": "Hg", "r²SCAN": 1.284, "LDA": 1.277, "PBE0": 1.284, "ωB97M-V": 1.285, "Hartree–Fock": 1.292, "MP2": 1.283, "CCSD(T)": 1.286}, {"member": "Tl", "r²SCAN": 1.292, "LDA": 1.285, "PBE0": 1.292, "ωB97M-V": 1.293, "Hartree–Fock": 1.301, "MP2": 1.291, "CCSD(T)": 1.294}, {"member": "Pb", "r²SCAN": 1.302, "LDA": 1.294, "PBE0": 1.301, "ωB97M-V": 1.302, "Hartree–Fock": 1.311, "MP2": 1.3, "CCSD(T)": 1.302}, {"member": "Bi", "r²SCAN": 1.317, "LDA": 1.309, "PBE0": 1.316, "ωB97M-V": 1.317, "Hartree–Fock": 1.327, "MP2": 1.316, "CCSD(T)": 1.318}], "agreement": {"margin": 0.005, "all methods but Hartree–Fock": {"on_each_member's_sign": {"agree": 68, "disagree": 0}, "on_each_pair's_order": {"agree": 2184, "disagree": 0, "too_close_to_tell": 94}}, "all methods": {"on_each_member's_sign": {"agree": 68, "disagree": 0}, "on_each_pair's_order": {"agree": 2168, "disagree": 1, "too_close_to_tell": 109}}, "LDA against r²SCAN": {"on_each_member's_sign": {"agree": 68, "disagree": 0}, "on_each_pair's_order": {"agree": 2195, "disagree": 0, "too_close_to_tell": 83}, "mean_difference": -0.00749, "mean_absolute_difference_as_percent_of_the_mean_size": 0.7, "mean_absolute_difference_in_changes_between_members_as_percent_of_their_mean_size": 1.1}, "PBE0 against r²SCAN": {"on_each_member's_sign": {"agree": 68, "disagree": 0}, "on_each_pair's_order": {"agree": 2203, "disagree": 0, "too_close_to_tell": 75}, "mean_difference": -0.000118, "mean_absolute_difference_as_percent_of_the_mean_size": 0.1, "mean_absolute_difference_in_changes_between_members_as_percent_of_their_mean_size": 0.5}, "ωB97M-V against r²SCAN": {"on_each_member's_sign": {"agree": 68, "disagree": 0}, "on_each_pair's_order": {"agree": 2201, "disagree": 0, "too_close_to_tell": 77}, "mean_difference": 0.00151, "mean_absolute_difference_as_percent_of_the_mean_size": 0.1, "mean_absolute_difference_in_changes_between_members_as_percent_of_their_mean_size": 0.8}, "MP2 against r²SCAN": {"on_each_member's_sign": {"agree": 65, "disagree": 0}, "on_each_pair's_order": {"agree": 2006, "disagree": 0, "too_close_to_tell": 74}, "mean_difference": -0.00103, "mean_absolute_difference_as_percent_of_the_mean_size": 0.1, "mean_absolute_difference_in_changes_between_members_as_percent_of_their_mean_size": 1.2}, "CCSD(T) against r²SCAN": {"on_each_member's_sign": {"agree": 65, "disagree": 0}, "on_each_pair's_order": {"agree": 2012, "disagree": 0, "too_close_to_tell": 68}, "mean_difference": 0.00189, "mean_absolute_difference_as_percent_of_the_mean_size": 0.2, "mean_absolute_difference_in_changes_between_members_as_percent_of_their_mean_size": 1.2}, "Hartree–Fock against r²SCAN": {"on_each_member's_sign": {"agree": 68, "disagree": 0}, "on_each_pair's_order": {"agree": 2185, "disagree": 0, "too_close_to_tell": 93}, "mean_difference": 0.0114, "mean_absolute_difference_as_percent_of_the_mean_size": 1.0, "mean_absolute_difference_in_changes_between_members_as_percent_of_their_mean_size": 2.9}}}, {"quantity": "the closest approach at 100 eV less the ZBL formula's, in % of that", "methods_and_checks": [{"for": ["H", "He", "Li", "Be", "B", "C", "N", "O", "F", "Ne", "Na", "Mg", "Al", "Si", "P", "S", "Cl", "Ar", "K", "Ca", "Sc", "Ti", "V", "Cr", "Mn", "Fe", "Co", "Ni", "Zn", "Ga", "As", "Se", "Br", "Kr", "Rb", "Sr", "Y", "Zr", "Nb", "Mo", "Ru", "Rh", "Pd", "Ag", "Cd", "In", "Sn", "Sb", "Te", "I", "Xe", "Cs", "Ba", "La", "Lu", "Hf", "Ta", "W", "Re", "Os", "Ir", "Pt", "Au", "Hg", "Tl", "Pb", "Bi"], "about": "All-electron calculations in PySCF, spin-unrestricted, with scalar relativity (spin-free X2C), Gaussian nuclei, density fitting and no spin–orbit coupling. The basis is Dyall's uncontracted all-electron triple-zeta one, to which we added even-tempered diffuse functions, and d and f functions in its gaps. It has no counterpoise correction. Of the functionals, r²SCAN is the main one, and only ωB97M-V has a term for dispersion. At each distance r²SCAN searched the spins and the numbers of filled σ, π, δ and φ orbitals, in the like double-zeta basis, with real orbitals and the symmetry C2v. It moved one electron at a time, tried the neighbouring distances' configurations and orbitals, and tried opposite spins on the two atoms. The other methods ranked up to twelve of its configurations within 2 eV of its lowest, in that basis. Its own lowest few and each of theirs were then run in the triple-zeta basis, where each method gives its lowest. They all start from r²SCAN's orbitals, so they can miss a state that it puts higher or lacks, as where Hartree–Fock would part the two spins further, or slide into another of the same symmetry. No solution's stability was tested, so one may be a saddle point, and too high. For each free atom, up to eight within 2 eV were run in every method. A d-block atom was also run from every high-spin filling of its s and d orbitals, and of their hybrids. Under about 100 eV, Hartree–Fock then made a like search of its own for the pair, and gives the lower of its two results. MP2 and CCSD(T) weren't run on that search's states. The turning point of a head-on collision with that energy in the centre-of-mass frame, by interpolating each method's energies. MP2 and CCSD(T) freeze the inner shells of heavy pairs. Hartree–Fock has no correlation, so it's also tallied apart. Pairs of noble gases missed our check against 26 curves of 14 pairs, which were fitted to the scattering of fast beams between 1954 and 1974, and mostly come from one review (Leonas, Sov. Phys. Usp. 15, 266 (1973)). At the middles of those curves, from 0.4 to 78 eV, r²SCAN's closest approach is off by a mean 5.4% (the mark was 5%, the signed mean is +3.7% and the worst 13%), CCSD(T)'s by 5.4% and the ZBL formula's by 9.7%. In its changes between pairs, of a mean 0.61 Å, r²SCAN is off by 21% (the mark was a third), with the right sign in 219 of the 222 over 0.1 Å. Other pairs are unchecked."}, {"for": ["Tc"], "about": "All-electron calculations in PySCF, spin-unrestricted, with scalar relativity (spin-free X2C), Gaussian nuclei, density fitting and no spin–orbit coupling. The basis is Dyall's uncontracted all-electron triple-zeta one, to which we added even-tempered diffuse functions, and d and f functions in its gaps. It has no counterpoise correction. Of the functionals, r²SCAN is the main one, and only ωB97M-V has a term for dispersion. At each distance r²SCAN searched the spins and the numbers of filled σ, π, δ and φ orbitals, in the like double-zeta basis, with real orbitals and the symmetry C2v. It moved one electron at a time, tried the neighbouring distances' configurations and orbitals, and tried opposite spins on the two atoms. The other methods ranked up to twelve of its configurations within 2 eV of its lowest, in that basis. Its own lowest few and each of theirs were then run in the triple-zeta basis, where each method gives its lowest. They all start from r²SCAN's orbitals, so they can miss a state that it puts higher or lacks, as where Hartree–Fock would part the two spins further, or slide into another of the same symmetry. No solution's stability was tested, so one may be a saddle point, and too high. For each free atom, up to eight within 2 eV were run in every method. A d-block atom was also run from every high-spin filling of its s and d orbitals, and of their hybrids. Under about 100 eV, Hartree–Fock then made a like search of its own for the pair, and gives the lower of its two results. MP2 and CCSD(T) weren't run on that search's states. Since r²SCAN doesn't keep Tc's d⁵s², every method, with MP2 and CCSD(T), was also run under about 15 eV from the free atoms' Hartree–Fock orbitals, with Tc in that state and any spins opposed, and gives its lowest result. The turning point of a head-on collision with that energy in the centre-of-mass frame, by interpolating each method's energies. MP2 and CCSD(T) freeze the inner shells of heavy pairs. Hartree–Fock has no correlation, so it's also tallied apart. Pairs of noble gases missed our check against 26 curves of 14 pairs, which were fitted to the scattering of fast beams between 1954 and 1974, and mostly come from one review (Leonas, Sov. Phys. Usp. 15, 266 (1973)). At the middles of those curves, from 0.4 to 78 eV, r²SCAN's closest approach is off by a mean 5.4% (the mark was 5%, the signed mean is +3.7% and the worst 13%), CCSD(T)'s by 5.4% and the ZBL formula's by 9.7%. In its changes between pairs, of a mean 0.61 Å, r²SCAN is off by 21% (the mark was a third), with the right sign in 219 of the 222 over 0.1 Å. Other pairs are unchecked."}], "members": [{"member": "H", "r²SCAN": -3.6, "LDA": -3.9, "PBE0": -3.6, "ωB97M-V": -3.6, "Hartree–Fock": -3.1, "MP2": -3.7, "CCSD(T)": -3.7}, {"member": "He", "r²SCAN": 0.2, "LDA": -0.5, "PBE0": 0.1, "ωB97M-V": 0.2, "Hartree–Fock": 0.8, "MP2": 0.0, "CCSD(T)": 0.1}, {"member": "Li", "r²SCAN": 0.9, "LDA": 0.3, "PBE0": 0.8, "ωB97M-V": 0.9, "Hartree–Fock": 1.6, "MP2": 0.8, "CCSD(T)": 0.9}, {"member": "Be", "r²SCAN": -0.3, "LDA": -0.9, "PBE0": -0.3, "ωB97M-V": -0.2, "Hartree–Fock": 0.5, "MP2": -0.4, "CCSD(T)": -0.2}, {"member": "B", "r²SCAN": -0.4, "LDA": -1.1, "PBE0": -0.4, "ωB97M-V": -0.3, "Hartree–Fock": 0.5, "MP2": -0.6, "CCSD(T)": -0.3}, {"member": "C", "r²SCAN": -0.6, "LDA": -1.3, "PBE0": -0.6, "ωB97M-V": -0.4, "Hartree–Fock": 0.4, "MP2": -0.6, "CCSD(T)": -0.4}, {"member": "N", "r²SCAN": -1.0, "LDA": -1.7, "PBE0": -1.0, "ωB97M-V": -0.8, "Hartree–Fock": 0.2, "MP2": -0.9, "CCSD(T)": -0.7}, {"member": "O", "r²SCAN": -1.8, "LDA": -2.5, "PBE0": -1.8, "ωB97M-V": -1.7, "Hartree–Fock": -0.8, "MP2": -1.8, "CCSD(T)": -1.6}, {"member": "F", "r²SCAN": -2.0, "LDA": -2.7, "PBE0": -2.1, "ωB97M-V": -2.0, "Hartree–Fock": -1.3, "MP2": -2.1, "CCSD(T)": -1.9}, {"member": "Ne", "r²SCAN": -0.7, "LDA": -1.3, "PBE0": -0.8, "ωB97M-V": -0.7, "Hartree–Fock": -0.3, "MP2": -0.7, "CCSD(T)": -0.7}, {"member": "Na", "r²SCAN": -0.4, "LDA": -1.0, "PBE0": -0.4, "ωB97M-V": -0.4, "Hartree–Fock": 0.2, "MP2": -0.4, "CCSD(T)": -0.4}, {"member": "Mg", "r²SCAN": -0.2, "LDA": -0.8, "PBE0": -0.2, "ωB97M-V": -0.1, "Hartree–Fock": 0.4, "MP2": -0.3, "CCSD(T)": -0.2}, {"member": "Al", "r²SCAN": 0.1, "LDA": -0.4, "PBE0": 0.1, "ωB97M-V": 0.3, "Hartree–Fock": 0.8, "MP2": 0.0, "CCSD(T)": 0.2}, {"member": "Si", "r²SCAN": 0.8, "LDA": 0.1, "PBE0": 0.7, "ωB97M-V": 0.8, "Hartree–Fock": 1.5, "MP2": 0.6, "CCSD(T)": 0.7}, {"member": "P", "r²SCAN": 1.8, "LDA": 1.1, "PBE0": 1.8, "ωB97M-V": 1.8, "Hartree–Fock": 2.7, "MP2": 1.9, "CCSD(T)": 2.0}, {"member": "S", "r²SCAN": 2.4, "LDA": 1.7, "PBE0": 2.3, "ωB97M-V": 2.4, "Hartree–Fock": 3.2, "MP2": 2.4, "CCSD(T)": 2.5}, {"member": "Cl", "r²SCAN": 3.4, "LDA": 2.7, "PBE0": 3.3, "ωB97M-V": 3.4, "Hartree–Fock": 4.3, "MP2": 3.4, "CCSD(T)": 3.5}, {"member": "Ar", "r²SCAN": 5.1, "LDA": 4.3, "PBE0": 5.0, "ωB97M-V": 5.2, "Hartree–Fock": 6.0, "MP2": 5.0, "CCSD(T)": 5.2}, {"member": "K", "r²SCAN": 5.2, "LDA": 4.5, "PBE0": 5.2, "ωB97M-V": 5.4, "Hartree–Fock": 6.5, "MP2": 5.3, "CCSD(T)": 5.5}, {"member": "Ca", "r²SCAN": 4.4, "LDA": 3.6, "PBE0": 4.4, "ωB97M-V": 4.7, "Hartree–Fock": 5.8, "MP2": 4.7, "CCSD(T)": 4.9}, {"member": "Sc", "r²SCAN": 2.8, "LDA": 2.0, "PBE0": 2.8, "ωB97M-V": 3.1, "Hartree–Fock": 4.2, "MP2": 2.9, "CCSD(T)": 3.2}, {"member": "Ti", "r²SCAN": 1.5, "LDA": 0.7, "PBE0": 1.5, "ωB97M-V": 1.7, "Hartree–Fock": 2.8, "MP2": 1.4, "CCSD(T)": 1.8}, {"member": "V", "r²SCAN": 0.2, "LDA": -0.6, "PBE0": 0.2, "ωB97M-V": 0.3, "Hartree–Fock": 1.3, "MP2": 0.0, "CCSD(T)": 0.4}, {"member": "Cr", "r²SCAN": -0.8, "LDA": -1.6, "PBE0": -0.8, "ωB97M-V": -0.7, "Hartree–Fock": 0.5, "MP2": -1.1, "CCSD(T)": -0.6}, {"member": "Mn", "r²SCAN": -2.2, "LDA": -3.0, "PBE0": -2.0, "ωB97M-V": -1.9, "Hartree–Fock": -0.3, "MP2": -2.4, "CCSD(T)": -1.8}, {"member": "Fe", "r²SCAN": -3.8, "LDA": -4.6, "PBE0": -3.6, "ωB97M-V": -3.5, "Hartree–Fock": -1.9, "MP2": -4.1, "CCSD(T)": -3.5}, {"member": "Co", "r²SCAN": -5.1, "LDA": -5.7, "PBE0": -4.9, "ωB97M-V": -4.8, "Hartree–Fock": -3.4, "MP2": -5.3, "CCSD(T)": -4.8}, {"member": "Ni", "r²SCAN": -6.0, "LDA": -6.5, "PBE0": -5.9, "ωB97M-V": -5.8, "Hartree–Fock": -4.8, "MP2": -6.2, "CCSD(T)": -5.9}, {"member": "Zn", "r²SCAN": -5.7, "LDA": -6.1, "PBE0": -5.6, "ωB97M-V": -5.5, "Hartree–Fock": -5.1, "MP2": -5.8, "CCSD(T)": -5.6}, {"member": "Ga", "r²SCAN": -5.0, "LDA": -5.4, "PBE0": -4.9, "ωB97M-V": -4.8, "Hartree–Fock": -4.4, "MP2": -5.0, "CCSD(T)": -4.9}, {"member": "As", "r²SCAN": -2.7, "LDA": -3.3, "PBE0": -2.8, "ωB97M-V": -2.7, "Hartree–Fock": -2.0, "MP2": -2.9, "CCSD(T)": -2.7}, {"member": "Se", "r²SCAN": -1.7, "LDA": -2.3, "PBE0": -1.7, "ωB97M-V": -1.6, "Hartree–Fock": -1.0, "MP2": -1.8, "CCSD(T)": -1.7}, {"member": "Br", "r²SCAN": -0.2, "LDA": -0.8, "PBE0": -0.3, "ωB97M-V": -0.1, "Hartree–Fock": 0.5, "MP2": -0.4, "CCSD(T)": -0.2}, {"member": "Kr", "r²SCAN": 1.8, "LDA": 1.2, "PBE0": 1.8, "ωB97M-V": 1.9, "Hartree–Fock": 2.6, "MP2": 1.9, "CCSD(T)": 2.0}, {"member": "Rb", "r²SCAN": 2.8, "LDA": 2.1, "PBE0": 2.7, "ωB97M-V": 2.9, "Hartree–Fock": 3.7, "MP2": 2.8, "CCSD(T)": 3.0}, {"member": "Sr", "r²SCAN": 2.9, "LDA": 2.3, "PBE0": 2.9, "ωB97M-V": 3.2, "Hartree–Fock": 4.0, "MP2": 3.1, "CCSD(T)": 3.3}, {"member": "Y", "r²SCAN": 2.3, "LDA": 1.6, "PBE0": 2.2, "ωB97M-V": 2.5, "Hartree–Fock": 3.3, "MP2": 2.3, "CCSD(T)": 2.6}, {"member": "Zr", "r²SCAN": 1.7, "LDA": 0.9, "PBE0": 1.6, "ωB97M-V": 1.8, "Hartree–Fock": 2.8, "MP2": 1.6, "CCSD(T)": 2.0}, {"member": "Nb", "r²SCAN": 1.2, "LDA": 0.3, "PBE0": 1.1, "ωB97M-V": 1.2, "Hartree–Fock": 2.4, "MP2": 0.9, "CCSD(T)": 1.2}, {"member": "Mo", "r²SCAN": 0.9, "LDA": -0.1, "PBE0": 0.8, "ωB97M-V": 0.8, "Hartree–Fock": 2.3, "MP2": 0.4, "CCSD(T)": 0.8}, {"member": "Tc", "r²SCAN": 0.0, "LDA": -0.8, "PBE0": 0.0, "ωB97M-V": 0.1, "Hartree–Fock": 1.4, "MP2": -0.2, "CCSD(T)": 0.2}, {"member": "Ru", "r²SCAN": -0.7, "LDA": -1.5, "PBE0": -0.7, "ωB97M-V": -0.7, "Hartree–Fock": 0.5, "MP2": -0.9, "CCSD(T)": -0.6}, {"member": "Rh", "r²SCAN": -1.3, "LDA": -1.9, "PBE0": -1.3, "ωB97M-V": -1.2, "Hartree–Fock": -0.2, "MP2": -1.4, "CCSD(T)": -1.1}, {"member": "Pd", "r²SCAN": -1.4, "LDA": -1.9, "PBE0": -1.4, "ωB97M-V": -1.2, "Hartree–Fock": -0.7, "MP2": -1.5, "CCSD(T)": -1.3}, {"member": "Ag", "r²SCAN": -1.2, "LDA": -1.7, "PBE0": -1.2, "ωB97M-V": -1.1, "Hartree–Fock": -0.5, "MP2": -1.3, "CCSD(T)": -1.1}, {"member": "Cd", "r²SCAN": -1.0, "LDA": -1.5, "PBE0": -1.0, "ωB97M-V": -0.9, "Hartree–Fock": -0.3, "MP2": -1.1, "CCSD(T)": -0.9}, {"member": "In", "r²SCAN": -0.6, "LDA": -1.2, "PBE0": -0.6, "ωB97M-V": -0.5, "Hartree–Fock": 0.1, "MP2": -0.7, "CCSD(T)": -0.5}, {"member": "Sn", "r²SCAN": -0.1, "LDA": -0.7, "PBE0": -0.2, "ωB97M-V": -0.1, "Hartree–Fock": 0.6, "MP2": -0.3, "CCSD(T)": -0.1}, {"member": "Sb", "r²SCAN": 0.8, "LDA": 0.2, "PBE0": 0.8, "ωB97M-V": 0.9, "Hartree–Fock": 1.6, "MP2": 0.7, "CCSD(T)": 0.9}, {"member": "Te", "r²SCAN": 1.6, "LDA": 1.0, "PBE0": 1.5, "ωB97M-V": 1.7, "Hartree–Fock": 2.4, "MP2": 1.5, "CCSD(T)": 1.7}, {"member": "I", "r²SCAN": 2.8, "LDA": 2.2, "PBE0": 2.7, "ωB97M-V": 2.9, "Hartree–Fock": 3.6, "MP2": 2.7, "CCSD(T)": 2.9}, {"member": "Xe", "r²SCAN": 4.5, "LDA": 3.8, "PBE0": 4.4, "ωB97M-V": 4.5, "Hartree–Fock": 5.3, "MP2": 4.3, "CCSD(T)": 4.5}, {"member": "Cs", "r²SCAN": 5.1, "LDA": 4.4, "PBE0": 5.0, "ωB97M-V": 5.2, "Hartree–Fock": 6.1, "MP2": 5.0, "CCSD(T)": 5.3}, {"member": "Ba", "r²SCAN": 4.9, "LDA": 4.2, "PBE0": 4.9, "ωB97M-V": 5.1, "Hartree–Fock": 6.2, "MP2": 5.3, "CCSD(T)": 5.5}, {"member": "La", "r²SCAN": 3.9, "LDA": 3.0, "PBE0": 3.9, "ωB97M-V": 4.0, "Hartree–Fock": 5.4, "MP2": 4.3, "CCSD(T)": 4.6}, {"member": "Lu", "r²SCAN": -4.1, "LDA": -4.6, "PBE0": -4.0, "ωB97M-V": -3.8, "Hartree–Fock": -3.0, "MP2": -4.3, "CCSD(T)": -3.9}, {"member": "Hf", "r²SCAN": -3.9, "LDA": -4.5, "PBE0": -3.8, "ωB97M-V": -3.7, "Hartree–Fock": -2.8, "MP2": -4.0, "CCSD(T)": -3.7}, {"member": "Ta", "r²SCAN": -3.8, "LDA": -4.5, "PBE0": -3.8, "ωB97M-V": -3.6, "Hartree–Fock": -2.6, "MP2": -4.0, "CCSD(T)": -3.7}, {"member": "W", "r²SCAN": -3.7, "LDA": -4.5, "PBE0": -3.7, "ωB97M-V": -3.7, "Hartree–Fock": -2.3, "MP2": -4.1, "CCSD(T)": -3.7}, {"member": "Re", "r²SCAN": -3.7, "LDA": -4.3, "PBE0": -3.6, "ωB97M-V": -3.4, "Hartree–Fock": -2.2, "MP2": -3.9, "CCSD(T)": -3.5}, {"member": "Os", "r²SCAN": -3.9, "LDA": -4.5, "PBE0": -3.9, "ωB97M-V": -3.7, "Hartree–Fock": -2.7, "MP2": -4.1, "CCSD(T)": -3.7}, {"member": "Ir", "r²SCAN": -4.0, "LDA": -4.6, "PBE0": -4.0, "ωB97M-V": -3.8, "Hartree–Fock": -3.0}, {"member": "Pt", "r²SCAN": -3.8, "LDA": -4.4, "PBE0": -3.8, "ωB97M-V": -3.7, "Hartree–Fock": -3.0}, {"member": "Au", "r²SCAN": -3.3, "LDA": -3.8, "PBE0": -3.3, "ωB97M-V": -3.2, "Hartree–Fock": -2.6}, {"member": "Hg", "r²SCAN": -2.7, "LDA": -3.2, "PBE0": -2.7, "ωB97M-V": -2.6, "Hartree–Fock": -2.1, "MP2": -2.8, "CCSD(T)": -2.6}, {"member": "Tl", "r²SCAN": -2.2, "LDA": -2.7, "PBE0": -2.2, "ωB97M-V": -2.1, "Hartree–Fock": -1.5, "MP2": -2.3, "CCSD(T)": -2.1}, {"member": "Pb", "r²SCAN": -1.6, "LDA": -2.2, "PBE0": -1.7, "ωB97M-V": -1.6, "Hartree–Fock": -0.9, "MP2": -1.7, "CCSD(T)": -1.5}, {"member": "Bi", "r²SCAN": -0.5, "LDA": -1.2, "PBE0": -0.6, "ωB97M-V": -0.5, "Hartree–Fock": 0.2, "MP2": -0.7, "CCSD(T)": -0.5}], "agreement": {"margin": 0.5, "all methods but Hartree–Fock": {"on_each_member's_sign": {"agree": 50, "disagree": 0, "too_close_to_tell": 18}, "on_each_pair's_order": {"agree": 1976, "disagree": 0, "too_close_to_tell": 302}}, "all methods": {"on_each_member's_sign": {"agree": 42, "disagree": 3, "too_close_to_tell": 23}, "on_each_pair's_order": {"agree": 1929, "disagree": 5, "too_close_to_tell": 344}}, "LDA against r²SCAN": {"on_each_member's_sign": {"agree": 52, "disagree": 0, "too_close_to_tell": 16}, "on_each_pair's_order": {"agree": 2006, "disagree": 0, "too_close_to_tell": 272}, "mean_difference": -0.653, "mean_absolute_difference_as_percent_of_the_mean_size": 28.2, "mean_absolute_difference_in_changes_between_members_as_percent_of_their_mean_size": 4.2}, "PBE0 against r²SCAN": {"on_each_member's_sign": {"agree": 57, "disagree": 0, "too_close_to_tell": 11}, "on_each_pair's_order": {"agree": 2020, "disagree": 0, "too_close_to_tell": 258}, "mean_difference": -0.0147, "mean_absolute_difference_as_percent_of_the_mean_size": 2.2, "mean_absolute_difference_in_changes_between_members_as_percent_of_their_mean_size": 2.3}, "ωB97M-V against r²SCAN": {"on_each_member's_sign": {"agree": 55, "disagree": 0, "too_close_to_tell": 13}, "on_each_pair's_order": {"agree": 2008, "disagree": 0, "too_close_to_tell": 270}, "mean_difference": 0.116, "mean_absolute_difference_as_percent_of_the_mean_size": 5.1, "mean_absolute_difference_in_changes_between_members_as_percent_of_their_mean_size": 3.4}, "MP2 against r²SCAN": {"on_each_member's_sign": {"agree": 53, "disagree": 0, "too_close_to_tell": 12}, "on_each_pair's_order": {"agree": 1835, "disagree": 0, "too_close_to_tell": 245}, "mean_difference": -0.0923, "mean_absolute_difference_as_percent_of_the_mean_size": 6.5, "mean_absolute_difference_in_changes_between_members_as_percent_of_their_mean_size": 5.0}, "CCSD(T) against r²SCAN": {"on_each_member's_sign": {"agree": 52, "disagree": 0, "too_close_to_tell": 13}, "on_each_pair's_order": {"agree": 1827, "disagree": 0, "too_close_to_tell": 253}, "mean_difference": 0.149, "mean_absolute_difference_as_percent_of_the_mean_size": 7.2, "mean_absolute_difference_in_changes_between_members_as_percent_of_their_mean_size": 5.1}, "Hartree–Fock against r²SCAN": {"on_each_member's_sign": {"agree": 47, "disagree": 0, "too_close_to_tell": 21}, "on_each_pair's_order": {"agree": 1958, "disagree": 1, "too_close_to_tell": 319}, "mean_difference": 0.972, "mean_absolute_difference_as_percent_of_the_mean_size": 41.9, "mean_absolute_difference_in_changes_between_members_as_percent_of_their_mean_size": 11.2}}}, {"quantity": "the closest approach at 1000 eV, in Å", "methods_and_checks": [{"for": ["H", "He", "Li", "Be", "B", "C", "N", "O", "F", "Ne", "Na", "Mg", "Al", "Si", "P", "S", "Cl", "Ar", "K", "Ca", "Sc", "Ti", "V", "Cr", "Mn", "Fe", "Co", "Ni", "Zn", "Ga", "As", "Se", "Br", "Kr", "Rb", "Sr", "Y", "Zr", "Nb", "Mo", "Ru", "Rh", "Pd", "Ag", "Cd", "In", "Sn", "Sb", "Te", "I", "Xe", "Cs", "Ba", "La", "Lu", "Hf", "Ta", "W", "Re", "Os", "Ir", "Pt", "Au", "Hg", "Tl", "Pb", "Bi"], "about": "All-electron calculations in PySCF, spin-unrestricted, with scalar relativity (spin-free X2C), Gaussian nuclei, density fitting and no spin–orbit coupling. The basis is Dyall's uncontracted all-electron triple-zeta one, to which we added even-tempered diffuse functions, and d and f functions in its gaps. It has no counterpoise correction. Of the functionals, r²SCAN is the main one, and only ωB97M-V has a term for dispersion. At each distance r²SCAN searched the spins and the numbers of filled σ, π, δ and φ orbitals, in the like double-zeta basis, with real orbitals and the symmetry C2v. It moved one electron at a time, tried the neighbouring distances' configurations and orbitals, and tried opposite spins on the two atoms. The other methods ranked up to twelve of its configurations within 2 eV of its lowest, in that basis. Its own lowest few and each of theirs were then run in the triple-zeta basis, where each method gives its lowest. They all start from r²SCAN's orbitals, so they can miss a state that it puts higher or lacks, as where Hartree–Fock would part the two spins further, or slide into another of the same symmetry. No solution's stability was tested, so one may be a saddle point, and too high. For each free atom, up to eight within 2 eV were run in every method. A d-block atom was also run from every high-spin filling of its s and d orbitals, and of their hybrids. Under about 100 eV, Hartree–Fock then made a like search of its own for the pair, and gives the lower of its two results. MP2 and CCSD(T) weren't run on that search's states. The turning point of a head-on collision with that energy in the centre-of-mass frame, by interpolating each method's energies. MP2 and CCSD(T) freeze the inner shells of heavy pairs. Hartree–Fock has no correlation, so it's also tallied apart. Pairs of noble gases missed our check against 26 curves of 14 pairs, which were fitted to the scattering of fast beams between 1954 and 1974, and mostly come from one review (Leonas, Sov. Phys. Usp. 15, 266 (1973)). At the middles of those curves, from 0.4 to 78 eV, r²SCAN's closest approach is off by a mean 5.4% (the mark was 5%, the signed mean is +3.7% and the worst 13%), CCSD(T)'s by 5.4% and the ZBL formula's by 9.7%. In its changes between pairs, of a mean 0.61 Å, r²SCAN is off by 21% (the mark was a third), with the right sign in 219 of the 222 over 0.1 Å. Other pairs are unchecked."}, {"for": ["Tc"], "about": "All-electron calculations in PySCF, spin-unrestricted, with scalar relativity (spin-free X2C), Gaussian nuclei, density fitting and no spin–orbit coupling. The basis is Dyall's uncontracted all-electron triple-zeta one, to which we added even-tempered diffuse functions, and d and f functions in its gaps. It has no counterpoise correction. Of the functionals, r²SCAN is the main one, and only ωB97M-V has a term for dispersion. At each distance r²SCAN searched the spins and the numbers of filled σ, π, δ and φ orbitals, in the like double-zeta basis, with real orbitals and the symmetry C2v. It moved one electron at a time, tried the neighbouring distances' configurations and orbitals, and tried opposite spins on the two atoms. The other methods ranked up to twelve of its configurations within 2 eV of its lowest, in that basis. Its own lowest few and each of theirs were then run in the triple-zeta basis, where each method gives its lowest. They all start from r²SCAN's orbitals, so they can miss a state that it puts higher or lacks, as where Hartree–Fock would part the two spins further, or slide into another of the same symmetry. No solution's stability was tested, so one may be a saddle point, and too high. For each free atom, up to eight within 2 eV were run in every method. A d-block atom was also run from every high-spin filling of its s and d orbitals, and of their hybrids. Under about 100 eV, Hartree–Fock then made a like search of its own for the pair, and gives the lower of its two results. MP2 and CCSD(T) weren't run on that search's states. Since r²SCAN doesn't keep Tc's d⁵s², every method, with MP2 and CCSD(T), was also run under about 15 eV from the free atoms' Hartree–Fock orbitals, with Tc in that state and any spins opposed, and gives its lowest result. The turning point of a head-on collision with that energy in the centre-of-mass frame, by interpolating each method's energies. MP2 and CCSD(T) freeze the inner shells of heavy pairs. Hartree–Fock has no correlation, so it's also tallied apart. Pairs of noble gases missed our check against 26 curves of 14 pairs, which were fitted to the scattering of fast beams between 1954 and 1974, and mostly come from one review (Leonas, Sov. Phys. Usp. 15, 266 (1973)). At the middles of those curves, from 0.4 to 78 eV, r²SCAN's closest approach is off by a mean 5.4% (the mark was 5%, the signed mean is +3.7% and the worst 13%), CCSD(T)'s by 5.4% and the ZBL formula's by 9.7%. In its changes between pairs, of a mean 0.61 Å, r²SCAN is off by 21% (the mark was a third), with the right sign in 219 of the 222 over 0.1 Å. Other pairs are unchecked."}], "members": [{"member": "H", "r²SCAN": 0.206, "LDA": 0.206, "PBE0": 0.206, "ωB97M-V": 0.206, "Hartree–Fock": 0.206, "MP2": 0.206, "CCSD(T)": 0.206}, {"member": "He", "r²SCAN": 0.287, "LDA": 0.287, "PBE0": 0.287, "ωB97M-V": 0.287, "Hartree–Fock": 0.288, "MP2": 0.287, "CCSD(T)": 0.287}, {"member": "Li", "r²SCAN": 0.337, "LDA": 0.337, "PBE0": 0.337, "ωB97M-V": 0.337, "Hartree–Fock": 0.338, "MP2": 0.337, "CCSD(T)": 0.337}, {"member": "Be", "r²SCAN": 0.375, "LDA": 0.374, "PBE0": 0.375, "ωB97M-V": 0.375, "Hartree–Fock": 0.375, "MP2": 0.375, "CCSD(T)": 0.375}, {"member": "B", "r²SCAN": 0.407, "LDA": 0.406, "PBE0": 0.407, "ωB97M-V": 0.407, "Hartree–Fock": 0.407, "MP2": 0.407, "CCSD(T)": 0.407}, {"member": "C", "r²SCAN": 0.434, "LDA": 0.433, "PBE0": 0.434, "ωB97M-V": 0.434, "Hartree–Fock": 0.435, "MP2": 0.434, "CCSD(T)": 0.434}, {"member": "N", "r²SCAN": 0.455, "LDA": 0.454, "PBE0": 0.455, "ωB97M-V": 0.456, "Hartree–Fock": 0.457, "MP2": 0.456, "CCSD(T)": 0.456}, {"member": "O", "r²SCAN": 0.473, "LDA": 0.471, "PBE0": 0.472, "ωB97M-V": 0.473, "Hartree–Fock": 0.474, "MP2": 0.473, "CCSD(T)": 0.473}, {"member": "F", "r²SCAN": 0.487, "LDA": 0.486, "PBE0": 0.487, "ωB97M-V": 0.487, "Hartree–Fock": 0.488, "MP2": 0.487, "CCSD(T)": 0.488}, {"member": "Ne", "r²SCAN": 0.502, "LDA": 0.501, "PBE0": 0.502, "ωB97M-V": 0.502, "Hartree–Fock": 0.503, "MP2": 0.502, "CCSD(T)": 0.503}, {"member": "Na", "r²SCAN": 0.517, "LDA": 0.515, "PBE0": 0.516, "ωB97M-V": 0.517, "Hartree–Fock": 0.518, "MP2": 0.517, "CCSD(T)": 0.517}, {"member": "Mg", "r²SCAN": 0.531, "LDA": 0.53, "PBE0": 0.531, "ωB97M-V": 0.531, "Hartree–Fock": 0.532, "MP2": 0.531, "CCSD(T)": 0.532}, {"member": "Al", "r²SCAN": 0.545, "LDA": 0.543, "PBE0": 0.545, "ωB97M-V": 0.545, "Hartree–Fock": 0.546, "MP2": 0.545, "CCSD(T)": 0.545}, {"member": "Si", "r²SCAN": 0.558, "LDA": 0.556, "PBE0": 0.557, "ωB97M-V": 0.558, "Hartree–Fock": 0.559, "MP2": 0.558, "CCSD(T)": 0.558}, {"member": "P", "r²SCAN": 0.57, "LDA": 0.568, "PBE0": 0.569, "ωB97M-V": 0.57, "Hartree–Fock": 0.571, "MP2": 0.571, "CCSD(T)": 0.571}, {"member": "S", "r²SCAN": 0.58, "LDA": 0.578, "PBE0": 0.58, "ωB97M-V": 0.58, "Hartree–Fock": 0.582, "MP2": 0.581, "CCSD(T)": 0.581}, {"member": "Cl", "r²SCAN": 0.589, "LDA": 0.588, "PBE0": 0.589, "ωB97M-V": 0.59, "Hartree–Fock": 0.591, "MP2": 0.59, "CCSD(T)": 0.59}, {"member": "Ar", "r²SCAN": 0.598, "LDA": 0.596, "PBE0": 0.598, "ωB97M-V": 0.598, "Hartree–Fock": 0.6, "MP2": 0.599, "CCSD(T)": 0.599}, {"member": "K", "r²SCAN": 0.603, "LDA": 0.601, "PBE0": 0.603, "ωB97M-V": 0.603, "Hartree–Fock": 0.605, "MP2": 0.604, "CCSD(T)": 0.604}, {"member": "Ca", "r²SCAN": 0.606, "LDA": 0.605, "PBE0": 0.606, "ωB97M-V": 0.607, "Hartree–Fock": 0.608, "MP2": 0.607, "CCSD(T)": 0.607}, {"member": "Sc", "r²SCAN": 0.609, "LDA": 0.607, "PBE0": 0.608, "ωB97M-V": 0.609, "Hartree–Fock": 0.61, "MP2": 0.609, "CCSD(T)": 0.609}, {"member": "Ti", "r²SCAN": 0.611, "LDA": 0.609, "PBE0": 0.61, "ωB97M-V": 0.611, "Hartree–Fock": 0.612, "MP2": 0.611, "CCSD(T)": 0.611}, {"member": "V", "r²SCAN": 0.613, "LDA": 0.611, "PBE0": 0.612, "ωB97M-V": 0.613, "Hartree–Fock": 0.614, "MP2": 0.613, "CCSD(T)": 0.613}, {"member": "Cr", "r²SCAN": 0.615, "LDA": 0.613, "PBE0": 0.614, "ωB97M-V": 0.615, "Hartree–Fock": 0.616}, {"member": "Mn", "r²SCAN": 0.616, "LDA": 0.615, "PBE0": 0.616, "ωB97M-V": 0.617, "Hartree–Fock": 0.618, "MP2": 0.617, "CCSD(T)": 0.617}, {"member": "Fe", "r²SCAN": 0.618, "LDA": 0.617, "PBE0": 0.618, "ωB97M-V": 0.619, "Hartree–Fock": 0.62, "MP2": 0.619, "CCSD(T)": 0.619}, {"member": "Co", "r²SCAN": 0.621, "LDA": 0.62, "PBE0": 0.621, "ωB97M-V": 0.622, "Hartree–Fock": 0.623}, {"member": "Ni", "r²SCAN": 0.625, "LDA": 0.624, "PBE0": 0.625, "ωB97M-V": 0.626, "Hartree–Fock": 0.627}, {"member": "Zn", "r²SCAN": 0.64, "LDA": 0.639, "PBE0": 0.64, "ωB97M-V": 0.64, "Hartree–Fock": 0.641}, {"member": "Ga", "r²SCAN": 0.648, "LDA": 0.647, "PBE0": 0.648, "ωB97M-V": 0.648, "Hartree–Fock": 0.65}, {"member": "As", "r²SCAN": 0.665, "LDA": 0.663, "PBE0": 0.665, "ωB97M-V": 0.665, "Hartree–Fock": 0.667}, {"member": "Se", "r²SCAN": 0.673, "LDA": 0.671, "PBE0": 0.673, "ωB97M-V": 0.673, "Hartree–Fock": 0.675}, {"member": "Br", "r²SCAN": 0.681, "LDA": 0.679, "PBE0": 0.681, "ωB97M-V": 0.681, "Hartree–Fock": 0.683}, {"member": "Kr", "r²SCAN": 0.689, "LDA": 0.687, "PBE0": 0.689, "ωB97M-V": 0.689, "Hartree–Fock": 0.691, "MP2": 0.69, "CCSD(T)": 0.69}, {"member": "Rb", "r²SCAN": 0.695, "LDA": 0.693, "PBE0": 0.695, "ωB97M-V": 0.695, "Hartree–Fock": 0.697, "MP2": 0.696, "CCSD(T)": 0.696}, {"member": "Sr", "r²SCAN": 0.699, "LDA": 0.698, "PBE0": 0.699, "ωB97M-V": 0.7, "Hartree–Fock": 0.701, "MP2": 0.7, "CCSD(T)": 0.7}, {"member": "Y", "r²SCAN": 0.702, "LDA": 0.7, "PBE0": 0.702, "ωB97M-V": 0.702, "Hartree–Fock": 0.704, "MP2": 0.702, "CCSD(T)": 0.703}, {"member": "Zr", "r²SCAN": 0.704, "LDA": 0.702, "PBE0": 0.703, "ωB97M-V": 0.704, "Hartree–Fock": 0.706, "MP2": 0.704, "CCSD(T)": 0.704}, {"member": "Nb", "r²SCAN": 0.705, "LDA": 0.703, "PBE0": 0.705, "ωB97M-V": 0.705, "Hartree–Fock": 0.707, "MP2": 0.706, "CCSD(T)": 0.706}, {"member": "Mo", "r²SCAN": 0.707, "LDA": 0.705, "PBE0": 0.707, "ωB97M-V": 0.707, "Hartree–Fock": 0.709, "MP2": 0.707, "CCSD(T)": 0.708}, {"member": "Tc", "r²SCAN": 0.709, "LDA": 0.707, "PBE0": 0.709, "ωB97M-V": 0.709, "Hartree–Fock": 0.711, "MP2": 0.71, "CCSD(T)": 0.71}, {"member": "Ru", "r²SCAN": 0.712, "LDA": 0.71, "PBE0": 0.712, "ωB97M-V": 0.712, "Hartree–Fock": 0.714}, {"member": "Rh", "r²SCAN": 0.715, "LDA": 0.713, "PBE0": 0.715, "ωB97M-V": 0.715, "Hartree–Fock": 0.717}, {"member": "Pd", "r²SCAN": 0.718, "LDA": 0.716, "PBE0": 0.718, "ωB97M-V": 0.719, "Hartree–Fock": 0.721}, {"member": "Ag", "r²SCAN": 0.723, "LDA": 0.721, "PBE0": 0.723, "ωB97M-V": 0.723, "Hartree–Fock": 0.725}, {"member": "Cd", "r²SCAN": 0.727, "LDA": 0.726, "PBE0": 0.727, "ωB97M-V": 0.728, "Hartree–Fock": 0.73, "MP2": 0.728, "CCSD(T)": 0.728}, {"member": "In", "r²SCAN": 0.732, "LDA": 0.73, "PBE0": 0.732, "ωB97M-V": 0.732, "Hartree–Fock": 0.734}, {"member": "Sn", "r²SCAN": 0.736, "LDA": 0.734, "PBE0": 0.736, "ωB97M-V": 0.736, "Hartree–Fock": 0.739}, {"member": "Sb", "r²SCAN": 0.74, "LDA": 0.738, "PBE0": 0.74, "ωB97M-V": 0.741, "Hartree–Fock": 0.744}, {"member": "Te", "r²SCAN": 0.744, "LDA": 0.741, "PBE0": 0.744, "ωB97M-V": 0.744, "Hartree–Fock": 0.748}, {"member": "I", "r²SCAN": 0.747, "LDA": 0.744, "PBE0": 0.747, "ωB97M-V": 0.748, "Hartree–Fock": 0.751}, {"member": "Xe", "r²SCAN": 0.75, "LDA": 0.747, "PBE0": 0.75, "ωB97M-V": 0.75, "Hartree–Fock": 0.754}, {"member": "Cs", "r²SCAN": 0.75, "LDA": 0.748, "PBE0": 0.75, "ωB97M-V": 0.751, "Hartree–Fock": 0.755}, {"member": "Ba", "r²SCAN": 0.749, "LDA": 0.746, "PBE0": 0.749, "ωB97M-V": 0.75, "Hartree–Fock": 0.754, "MP2": 0.751, "CCSD(T)": 0.752}, {"member": "La", "r²SCAN": 0.746, "LDA": 0.744, "PBE0": 0.746, "ωB97M-V": 0.747, "Hartree–Fock": 0.751, "MP2": 0.748, "CCSD(T)": 0.749}, {"member": "Lu", "r²SCAN": 0.737, "LDA": 0.736, "PBE0": 0.737, "ωB97M-V": 0.737, "Hartree–Fock": 0.738, "MP2": 0.737, "CCSD(T)": 0.737}, {"member": "Hf", "r²SCAN": 0.74, "LDA": 0.739, "PBE0": 0.74, "ωB97M-V": 0.741, "Hartree–Fock": 0.742}, {"member": "Ta", "r²SCAN": 0.744, "LDA": 0.742, "PBE0": 0.744, "ωB97M-V": 0.744, "Hartree–Fock": 0.745}, {"member": "W", "r²SCAN": 0.747, "LDA": 0.746, "PBE0": 0.747, "ωB97M-V": 0.748, "Hartree–Fock": 0.749}, {"member": "Re", "r²SCAN": 0.752, "LDA": 0.75, "PBE0": 0.752, "ωB97M-V": 0.752, "Hartree–Fock": 0.754}, {"member": "Os", "r²SCAN": 0.756, "LDA": 0.754, "PBE0": 0.756, "ωB97M-V": 0.756, "Hartree–Fock": 0.758}, {"member": "Ir", "r²SCAN": 0.76, "LDA": 0.759, "PBE0": 0.76, "ωB97M-V": 0.761, "Hartree–Fock": 0.763}, {"member": "Pt", "r²SCAN": 0.765, "LDA": 0.763, "PBE0": 0.765, "ωB97M-V": 0.765, "Hartree–Fock": 0.767}, {"member": "Au", "r²SCAN": 0.77, "LDA": 0.769, "PBE0": 0.77, "ωB97M-V": 0.771, "Hartree–Fock": 0.773}, {"member": "Hg", "r²SCAN": 0.776, "LDA": 0.774, "PBE0": 0.776, "ωB97M-V": 0.777, "Hartree–Fock": 0.779}, {"member": "Tl", "r²SCAN": 0.781, "LDA": 0.779, "PBE0": 0.781, "ωB97M-V": 0.782, "Hartree–Fock": 0.784}, {"member": "Pb", "r²SCAN": 0.786, "LDA": 0.784, "PBE0": 0.786, "ωB97M-V": 0.786, "Hartree–Fock": 0.789}, {"member": "Bi", "r²SCAN": 0.791, "LDA": 0.789, "PBE0": 0.791, "ωB97M-V": 0.791, "Hartree–Fock": 0.794}], "agreement": {"margin": 0.005, "all methods but Hartree–Fock": {"on_each_member's_sign": {"agree": 68, "disagree": 0}, "on_each_pair's_order": {"agree": 2184, "disagree": 0, "too_close_to_tell": 94}}, "all methods": {"on_each_member's_sign": {"agree": 68, "disagree": 0}, "on_each_pair's_order": {"agree": 2181, "disagree": 0, "too_close_to_tell": 97}}, "LDA against r²SCAN": {"on_each_member's_sign": {"agree": 68, "disagree": 0}, "on_each_pair's_order": {"agree": 2187, "disagree": 0, "too_close_to_tell": 91}, "mean_difference": -0.00165, "mean_absolute_difference_as_percent_of_the_mean_size": 0.3, "mean_absolute_difference_in_changes_between_members_as_percent_of_their_mean_size": 0.5}, "PBE0 against r²SCAN": {"on_each_member's_sign": {"agree": 68, "disagree": 0}, "on_each_pair's_order": {"agree": 2192, "disagree": 0, "too_close_to_tell": 86}, "mean_difference": -0.000132, "mean_absolute_difference_as_percent_of_the_mean_size": 0.0, "mean_absolute_difference_in_changes_between_members_as_percent_of_their_mean_size": 0.2}, "ωB97M-V against r²SCAN": {"on_each_member's_sign": {"agree": 68, "disagree": 0}, "on_each_pair's_order": {"agree": 2190, "disagree": 0, "too_close_to_tell": 88}, "mean_difference": 0.000309, "mean_absolute_difference_as_percent_of_the_mean_size": 0.0, "mean_absolute_difference_in_changes_between_members_as_percent_of_their_mean_size": 0.3}, "MP2 against r²SCAN": {"on_each_member's_sign": {"agree": 37, "disagree": 0}, "on_each_pair's_order": {"agree": 641, "disagree": 0, "too_close_to_tell": 25}, "mean_difference": 0.000514, "mean_absolute_difference_as_percent_of_the_mean_size": 0.1, "mean_absolute_difference_in_changes_between_members_as_percent_of_their_mean_size": 0.4}, "CCSD(T) against r²SCAN": {"on_each_member's_sign": {"agree": 37, "disagree": 0}, "on_each_pair's_order": {"agree": 641, "disagree": 0, "too_close_to_tell": 25}, "mean_difference": 0.000703, "mean_absolute_difference_as_percent_of_the_mean_size": 0.1, "mean_absolute_difference_in_changes_between_members_as_percent_of_their_mean_size": 0.5}, "Hartree–Fock against r²SCAN": {"on_each_member's_sign": {"agree": 68, "disagree": 0}, "on_each_pair's_order": {"agree": 2187, "disagree": 0, "too_close_to_tell": 91}, "mean_difference": 0.00203, "mean_absolute_difference_as_percent_of_the_mean_size": 0.3, "mean_absolute_difference_in_changes_between_members_as_percent_of_their_mean_size": 0.9}}}]}